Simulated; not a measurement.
{"formula": "BiVO4", "space_group": "I4_1/a", "property": "point defect", "of": {"defect": "Sn on Bi's site"}, "method": {"name": "r²SCAN supercell at one k-point, searched from several starting structures in PBEsol, relaxed in VASP, given its energies by single points in our DFT code, corrected for its size, and set against HSE06's band edges", "program": "VASP 6.6.1 for the supercells' structures, with our DFT code for their energies, our DFT code for the band edges and the permittivity, and pydefect 0.10.1 for the correction", "known_error": "Twenty donors' levels were 0.15 eV from measured ones on average, but the seven deeper than 0.1 eV were 0.4 off and the worst 1.4; formation energies were 0.5 eV off for Schottky and Frenkel pairs, nearly all in halides, and a like calculation of neutral oxygen vacancies was 0.8 eV off. All those tests but the oxygen vacancies' had VASP's energies for the supercells, and not our DFT code's. The cells weren't relaxed again in our DFT code, which would usually change the energies only slightly. A capture's relaxation and emission peak are more sensitive to that."}, "notes": ["Charges from +1 to −1 were calculated, in a supercell of 60 atoms whose images lie 10.0 Å apart. There, at one mean-value k-point, away from Γ, VASP relaxed seven defect structures with PBEsol, and then, with r²SCAN, the best at each charge that the defect held. A relaxation stops, often at its first step in the second functional, once it is predicted to gain under 4 meV more in the first or 8 meV in the second, and that gain is counted. One that runs out of steps may have up to 50 meV left. The size correction (after Kumagai and Oba) uses a static permittivity of 67 to 90 by axis.", "Only the nearest neighbours are listed, so longer bonds may be left out. In such a compound of Bi and V, HSE06's gap may be too wide as well as too narrow, and the levels' depths err with it. The edges' error also passes into the formation energies of charged states, and of those with a shallow or localised carrier.", "The remaining notes are on the crystal's structure and ground state.", "With spin–orbit coupling a gap in r²SCAN is usually too narrow, so it needn't be nearer the real one than the gap without."], "caution": "Some of these results are doubtful; see the notes after them.", "structure": {"origin_choice": 2, "cell": {"a": 5.121, "c": 11.621}, "sites": [["Bi", "4a", 0, 0.25, 0.125], ["V", "4b", 0, 0.25, 0.625], ["O", "16f", 0.1391, 0.0011, 0.7037]], "relaxed_in": "r²SCAN", "starting_structure": "a measured one from the Crystallography Open Database"}, "values": {"host_band_gap_eV": 3.29, "stable_charges": [1, -1], "transition_levels": [{"charges": "+1/-1", "above_valence_band_eV": 2.09, "below_conduction_band_eV": 1.2}], "formation_energy_with_fermi_level_at_valence_band_top_eV": {"+1": -0.72, "0": 1.63, "-1": 3.46}, "formation_energy_with_fermi_level_in_mid_gap_eV": 0.92, "growth_for_these_energies": {"favours_the_defect": "most", "chemical_potentials_from_elements_at_0_K_eV": {"Sn": -1.71, "Bi": -0.92}, "in_equilibrium_with": ["solid SnO₂ from the Materials Project", "solid V₉O₁₇", "solid V₆O₁₃ from the Materials Project"]}, "capture_of_a_carrier": {"charge_before": -1, "captures": "hole", "zero_phonon_line_eV": 1.82, "relaxation_energy_eV": 0.75, "mean_phonon_energy_meV": 53, "huang_rhys_factor": 14.1, "classical_barrier_to_nonradiative_capture_eV": 0.38, "emission_peak_if_radiative_eV": 1.07, "emission_width_at_300_K_eV": 0.53}}, "ground_state": {"method": "r²SCAN", "program": "our DFT code", "energy_above_hull_meV_per_atom": 0, "magnetic_order": "none"}, "notes_on_the_results": {"notes": ["Aligned by the mean electrostatic potential, HSE06's valence-band top lies 0.46 eV below r²SCAN's, and its conduction-band bottom 0.42 eV above r²SCAN's, whose gap is 2.41 eV with the supercell's settings. These values leave out spin–orbit coupling, which narrows the ground state's gap by 0.14 eV. Unless it is said below, a deep level stays put while those edges move, so its depth changes by that edge's shift.", "The formation energies and levels are from single points in our DFT code with r²SCAN, at the same k-point, on the structures that VASP relaxed: the perfect cell's and the defect's at charges of +1, 0 and −1. The elements' energies are our DFT code's too, as the chemical potentials are. The structures, the spins, the orbitals that decide which states count and the relaxation that follows a capture are VASP's. So are r²SCAN's own gap and band edges above.", "The level (+1/−1) takes more than one electron at once (negative U), and there the charge 0 lies 0.27 eV higher.", "At a charge of −1, it has 8 O at 2.46 to 2.53 Å, where Bi had 8 O at 2.43 to 2.47 Å. At a charge of +1, it has 8 O at 2.18 to 2.38 Å, where Bi had 8 O at 2.43 to 2.47 Å.", "At a charge of −1 the defect can capture a hole from the valence-band top, which frees 1.82 eV. The atoms then move, by 2.4 amu^½ Å in mass-weighted distance, and give 0.75 eV to phonons, so the emission peaks at 1.07 eV. Of that relaxation, 0.26 eV is the correction for the cell's size, mostly for the ions' polarisation beyond it. The motion and its forces are only those within the cell. By the forces that set off that motion, the phonons' mean energy is 53 meV, and so the Huang–Rhys factor is 14. That makes the band 0.47 eV wide at half its height in the cold, and 0.53 eV at 300 K. The two states' parabolas cross 0.38 eV up, which is the classical barrier to capture without light. Any error in HSE06's gap passes into these energies. This capture is at the level (0/−1), 1.82 eV above the valence-band top and 1.46 eV below the conduction-band bottom. That isn't among the levels above, since the state at a charge of 0 misses being stable by 0.27 eV where it comes nearest. In that state, with one unpaired electron and 33% of the atoms' spin on one Sn, it has 8 O at 2.30 to 2.43 Å, where Bi had 8 O at 2.43 to 2.47 Å. Stiff modes rule the phonons' mean energy, so the Huang–Rhys factor is a lower bound. In our tests in GaN, this method's emission peaks were 0.15 to 0.9 eV too low.", "O₂ is taken as no richer than at 1000 K and 1 bar, and all else is at 0 K. With the Fermi level less than 0.72 eV above the valence-band top its energy is below zero, so it would form until it had pushed the Fermi level back.", "The remaining notes are on the crystal's structure and ground state.", "The crystal's relaxation began in space group C2/c with 12 atoms in the primitive cell, and ended within 0.03 Å of the higher symmetry of space group I4_1/a.", "Without spin–orbit coupling, a wide gap in r²SCAN of an oxide of Bi is typically within about 10% of the measured edge of absorption."]}, "run_times": {"this_property": ["Our DFT code, r²SCAN single point, 5 runs: from 6 s (12 atoms, 75 k-points) to 55 s (60 atoms, 1 k-point) on 4 vCPUs, summing to 2.7 min.", "Our DFT code, HSE06 single point with band energies (12 atoms, 75 k-points, bands at 5 k-points): 73 s on 16 vCPUs (AMD EPYC).", "Our DFT code, r²SCAN single point with band energies (12 atoms, 128 k-points, bands at 4 k-points): 7 s on 4 vCPUs (AMD EPYC).", "Our DFT code, r²SCAN DFPT Γ-point phonons, permittivity and Born charges with their ground state (12 atoms, 128 k-points, further k-points of its own for the field's response): 29 s on 16 vCPUs (AMD EPYC).", "Our DFT code, r²SCAN DFPT Γ-point phonons with their ground state (12 atoms, 432 k-points): 52 s on 16 vCPUs (Intel Xeon).", "pydefect, finite-size charge corrections, 7 runs: 2 s each on 4 vCPUs (Intel Xeon), summing to 14 s.", "Its runs, timed or not, include those on the perfect crystal, and any on an element, but not those behind its hull of competing phases."]}}